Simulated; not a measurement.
{"formula": "Tl2Zr(AsO4)2", "space_group": "P-3", "property": "Bader charges", "method": {"name": "r²SCAN, with Bader's analysis of the density", "program": "our DFT code", "known_error": "In our tests on over 100 crystals, our DFT code's and VASP's mean charges of an element differed by 0.01 e in the median, and by about 0.3 e at most, in perchlorates, where our DFT code's match a calculation with all the electrons."}, "notes": ["A Bader charge is not an oxidation state: in a salt it's usually smaller, and in an alloy it also counts how the atoms share the space.", "Our own script averages the atoms' charges, and gives any maximum of the density on a bond between two like atoms of a non-metal or metalloid to those atoms.", "The values leave out spin–orbit coupling.", "The remaining notes are on the crystal's structure and ground state.", "The gap in r²SCAN is typically 20 to 30% too narrow, by our tests.", "With spin–orbit coupling a gap in r²SCAN is usually too narrow, so it needn't be nearer the real one than the gap without."], "values": {"mean_charges_e": {"Tl": 0.83, "Zr": 2.79, "As": 2.85, "O": -1.27}, "mean_basin_volumes_Å3": {"Tl": 31.6, "Zr": 10.1, "As": 7.5, "O": 16.6}}, "structure": {"cell": {"a": 5.315, "c": 9.58}, "sites": [["Tl", "2d", "1/3", "2/3", 0.3582], ["Zr", "1a", 0, 0, 0], ["As", "2d", "1/3", "2/3", 0.8143], ["O", "2d", "1/3", "2/3", 0.64], ["O", "6g", 0.0604, 0.3449, 0.8728]], "relaxed_in": "r²SCAN", "starting_structure": "a calculated one, made by putting other elements into a structure from the Materials Project or the Crystallography Open Database and relaxing it with the learned potential PET-OMat"}, "ground_state": {"method": "r²SCAN", "program": "our DFT code", "energy_above_hull_meV_per_atom": 18, "magnetic_order": "none"}, "notes_on_the_results": {"notes": ["The basins leave out 5% of the cell, where the density is under 0.001 electrons per bohr³."]}, "run_times": {"this_property": ["Our DFT code, r²SCAN single point with Bader charges (13 atoms, 196 k-points): 23 s on 4 vCPUs (Intel Xeon)."]}}